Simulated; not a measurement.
{"formula": "Cu3MgFe4O12", "space_group": "Im-3", "property": "electric field gradients and quadrupole couplings", "method": {"name": "r²SCAN+U (U = 3 eV on Cu and 2.5 eV on Fe)", "program": "dft", "known_error": "In our tests on 74 crystals, none a known magnet or with a U, 83 quadrupole couplings lay typically 10% from the measured ones, but small ones can be far off, and in four salts with nearly degenerate d orbitals Fe's Mössbauer splittings were mostly 1.6 to 3 times too large."}, "notes": ["The gradients are for atoms at rest. Vzz is the tensor's principal value of largest size. A coupling is the size of eQVzz/h, for the isotope's tabulated quadrupole moment Q (Stone, IAEA, INDC(NDS)-0833, 2021).", "The remaining notes are on the crystal's structure and ground state.", "r²SCAN+U can choose the wrong magnetic order, or give one to a crystal that really has none."], "caution": "Some of these results are doubtful; see the notes after them.", "structure": {"cell": {"a": 7.309}, "sites": [["Cu", "6b", 0, 0.5, 0.5], ["Mg", "2a", 0, 0, 0], ["Fe", "8c", 0.25, 0.25, 0.25], ["O", "24g", 0, 0.168, 0.3096]], "relaxed_in": "r²SCAN+U (U = 3 eV on Cu and 2.5 eV on Fe)", "starting_structure": "a calculated one from the Alexandria database"}, "values": {"sites": {"Cu": {"Vzz_1e21_V_per_m2": -12.5, "asymmetry": 0.25, "Vzz_axis": "along ⟨100⟩", "isotope": "63Cu", "quadrupole_coupling_size_MHz": 66.4, "highest_NQR_line_MHz": 33.5}, "Mg": {"Vzz_1e21_V_per_m2": -0.26, "asymmetry": 0.0, "isotope": "25Mg", "quadrupole_coupling_size_MHz": 1.24, "highest_NQR_line_MHz": 0.373}, "Fe": {"Vzz_1e21_V_per_m2": -3.23, "asymmetry": 0.36}, "O": {"Vzz_1e21_V_per_m2": -10.1, "asymmetry": 0.33, "isotope": "17O", "quadrupole_coupling_size_MHz": 6.28, "highest_NQR_line_MHz": 1.84}}}, "ground_state": {"method": "r²SCAN+U", "program": "dft", "energy_above_hull_meV_per_atom": 140, "magnetic_order": "ferrimagnetic"}, "notes_on_the_results": {"notes": ["By Löwdin's projections, Cu's d orbitals hold 9.21 electrons, and dxy + dx²−y² − (dxz + dyz)/2 − dz² is −0.68, with z along the axis of Vzz. These counts move charge from anions to cations, so they compare only between sites with like neighbours, and to about 0.03 electron. A positive imbalance makes Vzz more positive, but uneven p orbitals, which aren't counted, often outweigh it.", "At Mg, Fe and O, a coarser mesh of k-points may change the gradient by up to a quarter, or by 0.04 × 10²¹ V/m² where it is small.", "The gradients are those of the magnetic state, whose order, uneven filling of the orbitals or slight distortion can give a site a gradient or an asymmetry that the structure's symmetry forbids. Where it makes a site's atoms differ, the largest is given. Vzz runs from −3.23 to −0.90 at Fe and from −10.1 to −8.7 at O. An NQR line leaves out the hyperfine field of that order, which would split it.", "The remaining notes are on the crystal's structure and ground state.", "In its magnetic order, a distortion strains the crystal by up to 0.4% and shifts atoms by up to 0.03 Å, which is averaged out in the structure that is given.", "The electrons with a U may settle in several states, and this is the lowest that a search found in this cell.", "The crystal comes out as a metal with its U, which suits insulators: a U favours moments, and an order of charges or orbitals that would open a gap can be missed."]}, "run_times": {"this_property": ["r²SCAN+U single point with electric field gradients, 2 runs (20 atoms, spin-polarised): 55 s (8×8×8 k-mesh) and 84 s (10×10×10 k-mesh) on 16 vCPUs.", "r²SCAN+U single point (20 atoms, 8×8×8 k-mesh, spin-polarised): 1.7 min on 16 vCPUs (Intel Xeon).", "Together these used 65 vCPU-minutes."]}}